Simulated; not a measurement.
{"material": "amorphous Hf₅₉Al₃₆Zr₅ oxide", "nominal_atomic_percent": {"Al": 12.77, "Hf": 20.92, "O": 64.54, "Zr": 1.77}, "how_its_cells_were_made": "The learned potential PET-MAD-S 1.6 cooled 6 melts of about 99 atoms (starting temperature 4000 to 4400 K) at 89 to 98 K/ps, with its pressure corrected to DFT's, to 45% of their starting temperature, and then to 300 K in a few ps. VASP, in r²SCAN+rVV10 without spin, then relaxed each glass's atoms and volume at 0 K. Springs kept the hot anions from pairing. So fast a quench leaves more disorder than a real glass has, and the composition may really crystallise or unmix.", "cells": 6, "density": {"method": "The volume that VASP's r²SCAN+rVV10 gave after the learned potential's quench.", "known_error": "It was 4% from the measured density (root mean square) in 45 oxide glasses and dense films.", "g_per_cm3": 7.46}, "thermal_conductivity": {"method": "Calculated by the harmonic theory of Allen and Feldman, in r²SCAN+rVV10 without spin, by our plane-wave PAW DFT code. That relaxed each cell's atoms again at its volume, to 0.003 eV/Å, and found its force constants by perturbation theory, at 500 eV and Γ. They were interpolated to 4×4×4 wavevectors, with the long-ranged forces of the Born charges. A mode's diffusivity sums its couplings to the others by the heat flux, and we gave that sum's delta function a Gaussian's standard deviation of 1.3 meV, which is four spacings of the lower half of the modes. The modes have Bose–Einstein statistics, and the structure is frozen at every temperature. Anharmonicity, the long free paths of sound waves, any electrons' heat and a film's interfaces are left out.", "known_error": "It usually reads low, and it failed its check on films. For about 55 bulk oxide glasses at room temperature, it gave a median 0.8 of the measured value, and 0.65 to 1.1 for eight in ten. About a quarter of those were measured as diffusivities, which we multiplied by our own heat capacities. For 19 oxide and nitride films the median was 0.8 too, but that range was 0.5 to 1.6, and it predicted the changes between one laboratory's films no better than assuming none. In–Zn and In–Ga–Zn oxides read 0.45 to 0.75, and no oxide of Hf or Zr could be checked. Other temperatures are nearly unchecked, and the cold values can be much lower still, as Si₃N₄'s was at 100 K.", "numerical_tests": "In tests on three to fourteen oxide cells each, other k-points, a higher cutoff or HSE06 moved the value at 300 K by under 2%. Twice the atoms moved Al₂O₃'s by 2%, and SiO₂'s by −1 ± 8%. VASP's force constants, with our own sum, agreed within 3% in two cells.", "at_300_k_w_per_m_k": 0.862, "its_standard_error_over_the_cells": 0.02, "by_cell_at_300_k_w_per_m_k": {"1": 0.82, "2": 0.873, "3": 0.899, "4": 0.844, "5": 0.816, "6": 0.919}, "thermal_diffusivity_at_300_k_mm2_per_s": 0.339, "by_temperature_w_per_m_k": {"100 K": 0.374, "150 K": 0.545, "200 K": 0.682, "250 K": 0.786, "300 K": 0.862, "400 K": 0.96, "500 K": 1.02, "600 K": 1.05}}, "minimum_thermal_conductivity": {"method": "Cahill and Pohl's formula, for comparison, with the speeds of sound from Voigt's averages of VASP's r²SCAN+rVV10 elastic constants. For those a learned potential proposed how the ions follow a strain.", "known_error": "For about 75 oxides and nitrides, the value at 300 K was a median 1.0 times the measured one, and 0.7 to 1.6 for eight in ten. Such cells' Young's moduli average about a fifth under the measured ones, so the speeds are probably a tenth low.", "longitudinal_and_transverse_speeds_km_per_s": [5.45, 2.86], "at_300_k_w_per_m_k": 1.0, "at_high_temperature_w_per_m_k": 1.2}, "thermodynamics": {"method": "Our harmonic sums over the same r²SCAN+rVV10 modes of our DFT code, at constant volume.", "known_error": "They weren't checked against measurements. They leave out anharmonicity, expansion, the glass transition and the configurational entropy.", "heat_capacity_j_per_g_k": {"100 K": 0.128, "150 K": 0.2, "200 K": 0.26, "250 K": 0.306, "300 K": 0.341, "400 K": 0.387, "500 K": 0.413, "600 K": 0.43}, "vibrational_entropy_at_300_k_j_per_k_and_mole_of_atoms": 17.8, "zero_point_energy_mev_per_atom": 75.1}, "vibrations": {"method": "Our sums over the same harmonic r²SCAN+rVV10 modes and Allen–Feldman diffusivities of our DFT code, with the cells pooled. A participation ratio is 1 where all atoms share a mode's energy equally.", "known_error": "They weren't checked against measurements. In four cells of various glasses, VASP's wavenumbers agreed within about 5 cm⁻¹ (root mean square). So small a cell describes the lowest band poorly, and overstates a localised mode's participation ratio.", "columns": ["per cent of the modes", "their mean diffusivity in mm²/s", "per cent of the conductivity at 300 K", "their mean participation ratio at Γ", "per cent of the infrared intensity at Γ, by the Born charges of every cell"], "by_wavenumber_per_cm": {"0 to 100": [7.6, 0.554, 17.0, 0.19, 0.7], "100 to 200": [16.0, 0.348, 21.8, 0.27, 4.8], "200 to 300": [14.2, 0.307, 15.9, 0.38, 13.0], "300 to 400": [14.0, 0.328, 14.9, 0.39, 18.7], "400 to 500": [13.8, 0.32, 12.4, 0.36, 21.2], "500 to 600": [12.8, 0.294, 9.0, 0.35, 19.6], "600 to 700": [9.0, 0.287, 5.0, 0.3, 10.4], "700 to 800": [7.6, 0.254, 3.0, 0.24, 6.2], "800 to 900": [4.4, 0.179, 1.0, 0.13, 4.1], "900 to 1000": [0.6, 0.085, 0.0, 0.03, 1.1], "1000 to 1100": [0.1, 0.016, 0.0, 0.04, 0.1]}}, "dielectric_response": {"method": "Perturbation theory in r²SCAN+rVV10 by our DFT code, on a shifted 2×2×2 mesh, with the ions' part from the harmonic modes at Γ. One soft mode can dominate that part in a cell, so these are medians over every cell.", "known_error": "These weren't themselves checked against measurements. In 356 oxide cells both constants were a median 2% above those of a method in VASP, whose static constant erred by about 25% against measured oxides. That one was 1.6 to 1.8 times too high for five of nine films with much La or Zr, and only 0.4 to 0.6 of the four highest measured constants, those of Nb₂O₅, SrTa₂O₆, LaLuO₃ and a bismuth borate.", "electronic_dielectric_constant": 3.9, "static_dielectric_constant": 15.9, "mean_born_charges_e": {"Al": 3.03, "Hf": 4.81, "O": -2.28, "Zr": 4.84}}, "run_times": ["r²SCAN+rVV10 relaxation, perturbation theory with a field and Allen–Feldman sums in our DFT code, 6 runs (96 to 101 atoms): 517 to 646 s each on 16 vCPUs (AMD EPYC)."]}